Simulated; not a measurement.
{"formula": "C", "space_group": "Fd-3m", "property": "the gap in a hybrid made for molecules, with unscreened exchange at long range", "method": {"name": "a long-range corrected hybrid, starting from the crystal as relaxed in r²SCAN", "program": "dft", "settings": {"hybrid": "CAM-B3LYP"}, "run_in": "CAM-B3LYP", "as_run": ["The DFT code calculated the crystal as relaxed in r²SCAN, with no atom moved, in CAM-B3LYP, which has 19% exact exchange at short range and 65% at long range, with parameters fitted to molecules."], "in_general": "CAM-B3LYP (Yanai et al., 2004) and LC-ωPBE (Vydrov and Scuseria, 2006) lack a crystal's screening. Spin–orbit coupling and zero-point motion are left out. Allowing for those, in our tests CAM-B3LYP's gaps were 1 to 3 eV too wide in semiconductors and main-group oxides, and LC-ωPBE's 4 to 5, reaching 5 and 7 with partly filled d shells. CAM-B3LYP was within about 1 eV in alkali halides and alkaline-earth fluorides. The DFT code gives the levels and the moments. Our own scripts find the band edges, taking levels between the k-mesh's points from a like hybrid of shorter range."}, "notes": ["The DFT code calculated the crystal as relaxed in r²SCAN, with no atom moved, in CAM-B3LYP, which has 19% exact exchange at short range and 65% at long range, with parameters fitted to molecules."], "structure": {"origin_choice": 2, "cell": {"a": 3.56}, "sites": [["C", "8a", 0.125, 0.125, 0.125]], "relaxed_in": "r²SCAN", "starting_structure": "a measured one from the Crystallography Open Database"}, "values": {"band_gap_by_CAM-B3LYP_in_eV": 8.66}, "notes_on_the_results": {"notes": ["Band gap (CAM-B3LYP): 8.66 eV, indirect, from Γ to a point near k = (0.72, 0, 0). The least direct gap is 10.14 eV, at Γ. r²SCAN's own gap is 4.36 eV, and its least direct gap is 5.90 eV. Here k is in the reciprocal axes of the conventional cell."]}, "run_times": {"this_calculation": ["CAM-B3LYP single point (2 atoms, 432 k-points): 14 s on 16 vCPUs (Intel Xeon).", "The DFT code, double-range-separated hybrid single point with band energies (2 atoms, 432 k-points, bands at 2 k-points): 4 s on 16 vCPUs (Intel Xeon).", "Together these used 4.8 vCPU-minutes."]}}